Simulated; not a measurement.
{"formula": "TlGaTe2", "space_group": "I4/mcm", "property": "sound speeds, the Debye temperature, and rough estimates of the thermal conductivity", "method": {"name": "Christoffel's equation for sound, starting from the crystal as relaxed in MS2", "program": "VASP 6.6.1", "in_general": "The elastic constants, from strained cells in the ground state's own method, give the speeds and the Debye temperature. Cahill's model gives the conductivity of a glass, and Slack's formula a rough one for the crystal, with no scattering calculated and the anharmonicity guessed from Poisson's ratio. In our test on 51 measured crystals, with r²SCAN's elastic constants, Slack's was typically off by a factor of 2.6, either way. The ground state's own program gives the stresses. Our own scripts fit the elastic constants to them, and apply the published formulas."}, "structure": {"cell": {"a": 8.406, "c": 6.808}, "sites": [["Tl", "4a", 0, 0, 0.25], ["Ga", "4b", 0, 0.5, 0.25], ["Te", "8h", 0.1708, 0.6708, 0]], "relaxed_in": "MS2", "starting_structure": "a measured one from the Crystallography Open Database"}, "values": {"longitudinal_sound_speed_of_a_polycrystal_in_km/s": null, "shear_sound_speed_of_a_polycrystal_in_km/s": null, "Debye_mean_of_the_sound_speeds_in_km/s": null, "highest_sound_speed_in_any_direction_in_km/s": null, "lowest_sound_speed_in_any_direction_in_km/s": null, "acoustic_impedance_of_a_polycrystal_in_MRayl": null, "Debye_temperature_from_the_elastic_constants_in_K": null, "least_lattice_thermal_conductivity_at_300_K_by_Cahill's_model_in_W/(m_K)": null, "lattice_thermal_conductivity_at_300_K_by_Slack's_formula_in_W/(m_K)": null}, "notes_on_the_results": {"notes": ["Sound, from the elastic constants by VASP's MS2: not settled. Two cells with opposite strains lie on average 0.05 meV per atom lower than they would if their stress were linear in the strain, so the stresses give no reliable elastic constants. That happens where the atoms are about to shift off their places, and any strain of that kind tips them."]}, "run_times": {"this_calculation": ["The learned potential PET-OMat, finite-difference Hessian to precondition DFT's relaxation, 5 runs (8 atoms): 9 to 12 s each on 4 vCPUs (Intel Xeon), summing to 53 s.", "VASP, MS2 relaxation in a fixed cell for the elastic constants, 5 runs (8 atoms, 6×6×6 k-mesh): from 7.9 min (2 steps) to 17 min (3 steps) on 16 vCPUs (AMD EPYC), summing to 60 min.", "Together these used 16 vCPU-hours."]}}